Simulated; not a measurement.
{"formula": "SrPd2S4", "space_group": "P2_1/m", "property": "electric field gradients and quadrupole couplings", "method": {"name": "r²SCAN", "program": "dft", "known_error": "In our tests on 74 crystals, 83 quadrupole couplings of various elements lay typically 10% from the measured ones, and within 25% four times in five, though small ones can be far off."}, "notes": ["The gradients are for atoms at rest. Vzz is the tensor's principal value of largest size. A coupling is the size of eQVzz/h, for the isotope's tabulated quadrupole moment Q (Stone, IAEA, INDC(NDS)-0833, 2021). A site's number counts its element's sites in the structure's order."], "caution": "Some of these results are doubtful; see the notes after them.", "values": {"sites": {"Sr": {"Vzz_1e21_V_per_m2": -3.25, "asymmetry": 0.4, "isotope": "87Sr", "quadrupole_coupling_size_MHz": 24.0, "highest_NQR_line_MHz": 3.95}, "Pd1": {"Vzz_1e21_V_per_m2": null}, "Pd2": {"Vzz_1e21_V_per_m2": null}, "S1": {"Vzz_1e21_V_per_m2": 17.0, "asymmetry": 0.51, "Vzz_axis": "towards a neighbouring S", "isotope": "33S", "quadrupole_coupling_size_MHz": 28.6, "highest_NQR_line_MHz": 14.9}, "S2": {"Vzz_1e21_V_per_m2": 25.4, "asymmetry": 0.04, "Vzz_axis": "towards a neighbouring S", "isotope": "33S", "quadrupole_coupling_size_MHz": 42.6, "highest_NQR_line_MHz": 21.3}, "S3": {"Vzz_1e21_V_per_m2": 4.67, "asymmetry": 0.72, "Vzz_axis": "at 47° to its shortest bond (to Pd)", "isotope": "33S", "quadrupole_coupling_size_MHz": 7.83, "highest_NQR_line_MHz": 4.24}}}, "structure": {"cell": {"a": 6.554, "b": 6.784, "c": 7.04, "beta": 108.08}, "sites": [["Sr", "2e", 0.3024, 0.25, 0.5035], ["Pd", "2a", 0, 0, 0], ["Pd", "2e", 0.522, 0.25, 0.0105], ["S", "2e", 0.0361, 0.25, 0.7827], ["S", "2e", 0.8091, 0.25, 0.4994], ["S", "4f", 0.3701, 0.0083, 0.1585]], "relaxed_in": "r²SCAN", "starting_structure": "a calculated one from the Open Quantum Materials Database"}, "ground_state": {"method": "r²SCAN", "program": "dft", "energy_above_hull_meV_per_atom": 38, "magnetic_order": "none"}, "notes_on_the_results": {"notes": ["In 10²¹ V/m², Vzz comes out as −4.41 (asymmetry 0.86) at Pd1 and −1.96 (asymmetry 0.85) at Pd2. That isn't given as a value, since it's what is left of large parts that cancel, on which our codes have disagreed.", "By Löwdin's projections, S1's p orbital along the axis of Vzz holds 1.11 electrons, and the two across it 1.58 each on average; S2's p orbital along the axis of Vzz holds 1.04 electrons, and the two across it 1.73 each on average; S3's p orbital along the axis of Vzz holds 1.46 electrons, and the two across it 1.56 each on average. These counts move charge from anions to cations, so they compare only between sites with like neighbours, and to about 0.03 electron. In our tests such counts followed large changes of a gradient, but not always those of about 10%.", "Where the asymmetry is near 1, Vzz's sign and axis say little.", "The remaining notes are on the crystal's structure and ground state.", "At its size, the gap in r²SCAN is typically 20 to 40% too narrow, by our tests, and can be under half the real one."]}, "run_times": {"this_property": ["r²SCAN single point with electric field gradients (14 atoms, 150 k-points): 8 s on 16 vCPUs (AMD EPYC).", "r²SCAN single point (14 atoms, 150 k-points): 12 s on 16 vCPUs (AMD EPYC).", "Together these used 5.3 vCPU-minutes."]}}